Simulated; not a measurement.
{"material": "HfO2 with Si on 9.38% of the cation sites, stress-free", "series": ["Fluorite oxides with 3 Si on cation sites, in a cell of 32 formula units, stress-free: the host changes", "HfO2 with n Si on cation sites, in a cell of 32 formula units, stress-free: the number n changes", "HfO2 with 3 X on cation sites, in a cell of 32 formula units, stress-free: the element X changes"], "method": "Plane-wave PAW DFT in our DFT code, with static nuclei, in a neutral periodic cell of 32 formula units, Hf29Si3O64. Structures were searched with the learned potential PET-MAD, which also proposed the steps, and relaxed on r²SCAN+rVV10's forces at the k-point (¼, ¼, ¼). Values in r²SCAN, PBEsol and LDA are each relaxed again in that functional, on its own lattice, and HSE06's are single points on the r²SCAN+rVV10 structures. Energies, gaps and charges are taken on four k-points that include Γ, after a search for lower electronic states, which also tries spin in the main method, and in the others if the gap is narrow. A gap is between the last filled and the first empty level there, a defect's included. The smooth cutoff is centred at 570 eV, or 510 eV in HSE06. The cell's edges are free and its angles held, but for the monoclinic phase's own. The polar phase's long axis is a, its polar and spacer layers alternate along b, and its polar axis is c. Space groups are those of the pure oxides. Each phase was tested for a plateau by relaxing its atoms further, towards 0.001 eV/Å, and then its cell if they moved, and any fall of over 0.5 meV per formula unit was kept. The cations are in one fixed quasi-random arrangement. Coordinations are Hoppe's effective ones, with their weighted bond lengths. The search for the tetragonal phase leans against forms in which Hf and Zr lose their eighth bond, and of two searches for a sevenfold phase, one that keeps it whole is preferred to one that half collapses. Two cells' levels are lined up by the mean electrostatic potential at their O atoms. There is no vibrational, surface or interface energy.", "known_errors": ["The checks against measurements give mean differences, for r²SCAN+rVV10 unless another method is named. Our marks were set beforehand. A value's is in brackets, and changes between compositions or stresses have to be within 50% of their size, with 80% going the right way.", "The polar phase's lattice constants, against measured ones of HfO2 with Ce, Y or Zr and of ZrO2: 0.6% off on 16 values (mark 1%). This met our marks.", "The HSE06 gap, against a film of Hf0.5Zr0.5O2: 6% too high on 1 value (mark 10%). This met our marks.", "The tetragonal phase's energy over the monoclinic's at 0 K, against the heats of that change in hot HfO2 and ZrO2: 28% too high on 2 values (mark 30%); the change is 98% off. This missed our marks.", "Whether the dopants with which one lab found a high remanent polarisation (Y, La, Sr, Ba, Nd, Sm and Er) favour polar over monoclinic HfO2, at 6.25%, more than those with a low one (Al, Ga, In, Mg, Co and Ni): 42 of 42 pairs go the right way. This met our marks. The order within either group wasn't tested.", "Which way HfO2's phases move with more Y, Sr, Ba, Mg or Ce, against experiment: 5 of 6 go the right way. This met our marks. The wrong one is Mg's.", "Other dopants weren't checked, nor the effects of vacancies or strain.", "VASP's r²SCAN+rVV10 differs by 6% on 23 energies (of 36 meV per formula unit on average).", "In undoped crystals, on 33 energies (of 47 meV per formula unit on average), the differences from the RPA are 6% for r²SCAN+rVV10, 33% for r²SCAN, 13% for PBEsol, 35% for LDA and 50% for HSE06.", "A doped cell's stress-free phases are searched twice, the second time harder. So a lower form may remain.", "Another quasi-random arrangement of the dopants changed 84 energies between phases by 24% on average, and 28 meV per formula unit at most."], "doubts": ["Some of these results are doubtful; see the notes after them."], "energy_over_the_polar_phase_meV_per_formula_unit": {"monoclinic (P2₁/c)": {"r²SCAN+rVV10": -34.7, "PBEsol": -45.9, "LDA": -37.5, "HSE06": -52.8, "methods_agree_on_the_sign": "yes among these, but the polar phase isn't kept in r²SCAN"}, "antipolar orthorhombic (Pbca)": {"r²SCAN+rVV10": 35.6, "PBEsol": 38.2, "LDA": 32.8, "HSE06": 49.4, "methods_agree_on_the_sign": "yes among these, but the polar phase isn't kept in r²SCAN"}, "tetragonal (P4₂/nmc)": {"r²SCAN+rVV10": -50.1, "PBEsol": -35.0, "LDA": -38.3, "HSE06": -48.3, "methods_agree_on_the_sign": "yes among these, but the polar phase isn't kept in r²SCAN"}}, "lowest_of_these": {"r²SCAN+rVV10": "tetragonal", "PBEsol": "monoclinic", "LDA": "tetragonal or monoclinic (within 2 meV)", "HSE06": "monoclinic"}, "r²SCAN+rVV10_over_the_polar_phase_in_two_other_quasi_random_arrangements_searched_once_meV_per_formula_unit": ["no polar phase was found", {"monoclinic": -25.7, "antipolar": 25.9, "tetragonal": -62.4, "Pbcn": 15.7}], "changes": {"from": "HfO2, stress-free", "the monoclinic (P2₁/c) phase's energy over the polar phase's, in meV per formula unit": {"r²SCAN+rVV10": 9.5, "PBEsol": 14.9, "LDA": 12.1, "HSE06": 16.5, "methods_agree_on_the_sign": "yes among these, but the polar phase isn't kept in r²SCAN"}, "the antipolar orthorhombic (Pbca) phase's energy over the polar phase's, in meV per formula unit": {"r²SCAN+rVV10": 55.4, "PBEsol": 54.9, "LDA": 51.4, "HSE06": 62.8, "methods_agree_on_the_sign": "yes among these, but the polar phase isn't kept in r²SCAN"}, "the tetragonal (P4₂/nmc) phase's energy over the polar phase's, in meV per formula unit": {"r²SCAN+rVV10": -131.4, "PBEsol": -110.3, "LDA": -106.6, "HSE06": -125.5, "methods_agree_on_the_sign": "yes among these, but the polar phase isn't kept in r²SCAN"}, "the polar phase's gap, in eV": {"r²SCAN+rVV10": 0.01, "PBEsol": 0.02, "LDA": -0.04, "HSE06": 0.03, "methods_agree_on_the_sign": "too close to tell among these, but the polar phase isn't kept in r²SCAN"}, "the polar phase's last filled and first empty levels, in eV": {"HSE06": [0.01, 0.04]}}, "phases": {"polar orthorhombic (Pca2₁)": {"search": "PET-MAD relaxed 27 starts, of which 0 kept this phase, and r²SCAN+rVV10 refined 2.", "r²SCAN+rVV10": {"a_b_c_A": [5.293, 4.953, 5.017], "volume_per_cation_site_A3": 32.88, "by_element": {"Si": {"coordination": 5.4, "bond_A": 1.794, "bader_charge_e": 3.31}, "Hf": {"coordination": 6.2, "bond_A": 2.107, "bader_charge_e": 2.73}, "O": {"coordination": 2.9, "bond_A": 2.054, "bader_charge_e": -1.39}}, "mean_anion_shifts_from_fluorite_A": {"tetragonal_along_a": 0.413, "polar_along_c": 0.172, "antipolar_along_c": 0.258}, "rms_shift_from_the_pure_phase_A": 0.27}, "PBEsol": {"a_b_c_A": [5.284, 4.956, 5.011]}, "LDA": {"a_b_c_A": [5.216, 4.92, 4.965]}, "gap_eV": {"r²SCAN+rVV10": 4.99, "PBEsol": 4.4, "LDA": 4.33, "HSE06": 6.17}}, "monoclinic (P2₁/c)": {"search": "PET-MAD relaxed 51 starts, of which 51 kept this phase, and r²SCAN+rVV10 refined 5.", "r²SCAN+rVV10": {"a_b_c_A": [5.33, 5.051, 5.057], "angles_deg": [90.0, 90.0, 98.0], "volume_per_cation_site_A3": 33.71, "by_element": {"Si": {"coordination": 4.6, "bond_A": 1.74, "bader_charge_e": 3.3}, "Hf": {"coordination": 6.3, "bond_A": 2.107, "bader_charge_e": 2.72}, "O": {"coordination": 2.9, "bond_A": 2.042, "bader_charge_e": -1.39}}}, "r²SCAN": {"a_b_c_A": [5.354, 5.066, 5.076], "angles_deg": [90.0, 90.0, 98.3]}, "PBEsol": {"a_b_c_A": [5.322, 5.056, 5.084], "angles_deg": [90.0, 90.0, 99.0]}, "LDA": {"a_b_c_A": [5.265, 5.01, 5.045], "angles_deg": [90.0, 90.0, 99.0]}, "gap_eV": {"r²SCAN+rVV10": 4.85, "r²SCAN": 4.84, "PBEsol": 4.06, "LDA": 3.96, "HSE06": 6.03}, "last_filled_and_first_empty_levels'_shifts_from_the_polar_phase_eV": {"HSE06": [0.02, -0.13]}}, "antipolar orthorhombic (Pbca)": {"search": "PET-MAD relaxed 51 starts, of which 51 kept this phase, and r²SCAN+rVV10 refined 5.", "r²SCAN+rVV10": {"a_b_c_A": [5.171, 4.965, 5.04], "volume_per_cation_site_A3": 32.35, "by_element": {"Si": {"coordination": 4.8, "bond_A": 1.754, "bader_charge_e": 3.29}, "Hf": {"coordination": 6.7, "bond_A": 2.127, "bader_charge_e": 2.73}, "O": {"coordination": 3.0, "bond_A": 2.06, "bader_charge_e": -1.39}}}, "r²SCAN": {"a_b_c_A": [5.183, 4.98, 5.055]}, "PBEsol": {"a_b_c_A": [5.171, 4.964, 5.039]}, "LDA": {"a_b_c_A": [5.13, 4.921, 4.994]}, "gap_eV": {"r²SCAN+rVV10": 4.39, "r²SCAN": 4.41, "PBEsol": 3.8, "LDA": 3.77, "HSE06": 5.55}, "last_filled_and_first_empty_levels'_shifts_from_the_polar_phase_eV": {"HSE06": [0.23, -0.4]}}, "tetragonal (P4₂/nmc)": {"search": "PET-MAD relaxed 67 starts, of which 67 kept this phase, and r²SCAN+rVV10 refined 5.", "r²SCAN+rVV10": {"a_b_c_A": [5.218, 5.009, 5.017], "volume_per_cation_site_A3": 32.78, "by_element": {"Si": {"coordination": 4.0, "bond_A": 1.665, "bader_charge_e": 3.31}, "Hf": {"coordination": 6.3, "bond_A": 2.117, "bader_charge_e": 2.74}, "O": {"coordination": 2.8, "bond_A": 2.033, "bader_charge_e": -1.4}}, "rms_shift_from_the_pure_phase_A": 0.31, "share_of_Hf_and_Zr_with_eight_bonds_of_those_that_vacancies_allow": 0.52}, "r²SCAN": {"a_b_c_A": [5.241, 5.02, 5.027]}, "PBEsol": {"a_b_c_A": [5.21, 5.009, 5.018]}, "LDA": {"a_b_c_A": [5.146, 4.969, 4.979]}, "gap_eV": {"r²SCAN+rVV10": 4.98, "r²SCAN": 5.0, "PBEsol": 4.41, "LDA": 4.38, "HSE06": 6.17}, "last_filled_and_first_empty_levels'_shifts_from_the_polar_phase_eV": {"HSE06": [-0.08, -0.08]}}, "non-polar orthorhombic (Pbcn)": {"search": "PET-MAD relaxed 51 starts, of which 51 kept this phase, and r²SCAN+rVV10 refined 2.", "not_found": "In r²SCAN+rVV10 it relaxed to a structure nearer to the tetragonal phase. It ended 0.30 Å rms from the pure tetragonal phase, with 0 atoms over 0.7 Å from its sites, and 10% of the way to the polar phase. That end lies at -50.1 meV per formula unit from the polar phase."}}, "r²SCAN+rVV10_structure_of_the_polar_phase": {"cell_A": [[10.585, 0.0, 0.0], [0.0, 9.906, 0.0], [0.0, 0.0, 10.034]], "fractional_positions": {"Si": "0.0285 0.9863 0.9988; 0.2086 0.5045 0.2592; 0.5356 0.4973 0.5119", "Hf": "0.0215 0.0110 0.4981; 0.9901 0.2313 0.2340; 0.9812 0.2331 0.7538; 0.0205 0.5092 0.0061; 0.0049 0.5026 0.4978; 0.9860 0.7586 0.2544; 0.9883 0.7485 0.7539; 0.2430 0.0142 0.2460; 0.2359 0.9984 0.7583; 0.2763 0.2656 0.0192; 0.2599 0.2538 0.5063; 0.2253 0.5035 0.7450; 0.2734 0.7361 0.9916; 0.2603 0.7301 0.4812; 0.5017 0.0033 0.0066; 0.5087 0.0103 0.4946; 0.4830 0.2723 0.2698; 0.4808 0.2458 0.7485; 0.5300 0.5123 0.9899; 0.4804 0.7335 0.2494; 0.4797 0.7327 0.7278; 0.7277 0.0043 0.2436; 0.7183 0.0072 0.7523; 0.7674 0.2427 0.9974; 0.7693 0.2359 0.4932; 0.7366 0.5026 0.2567; 0.7421 0.5097 0.7438; 0.7701 0.7492 0.0010; 0.7648 0.7540 0.5098", "O": "0.1530 0.1510 0.1274; 0.1138 0.1470 0.3764; 0.1416 0.1398 0.6316; 0.0726 0.1014 0.8792; 0.0799 0.4083 0.1834; 0.1846 0.4151 0.4126; 0.0712 0.3950 0.6603; 0.1754 0.3978 0.9142; 0.1683 0.6181 0.1244; 0.0947 0.6261 0.3617; 0.1374 0.6389 0.6171; 0.1133 0.6413 0.8752; 0.0708 0.9131 0.1510; 0.1673 0.8914 0.3958; 0.0736 0.9024 0.6646; 0.1690 0.8980 0.9272; 0.4008 0.1351 0.1370; 0.3588 0.1239 0.3821; 0.3876 0.1023 0.6317; 0.3389 0.1204 0.8861; 0.3167 0.3854 0.1904; 0.4385 0.3701 0.4441; 0.3177 0.3434 0.6791; 0.4344 0.3513 0.9259; 0.4174 0.6359 0.0895; 0.3202 0.6178 0.3222; 0.4073 0.5994 0.5783; 0.3633 0.6052 0.8488; 0.3296 0.8674 0.1455; 0.4161 0.8502 0.4096; 0.3154 0.8338 0.6586; 0.4197 0.8561 0.8923; 0.6500 0.1323 0.1129; 0.6101 0.1443 0.3683; 0.6332 0.1446 0.6194; 0.5870 0.1296 0.8699; 0.5809 0.4013 0.1616; 0.6721 0.4038 0.4323; 0.5655 0.4127 0.6647; 0.6848 0.4019 0.9086; 0.6559 0.6386 0.1268; 0.5735 0.6053 0.3738; 0.6398 0.6274 0.6064; 0.6170 0.6486 0.8627; 0.5691 0.8988 0.1711; 0.6708 0.9006 0.4154; 0.5718 0.8944 0.6547; 0.6741 0.9065 0.9270; 0.9173 0.0982 0.0853; 0.8649 0.1050 0.3546; 0.8882 0.1060 0.6103; 0.8301 0.1356 0.8453; 0.8281 0.3412 0.1700; 0.9252 0.3442 0.4094; 0.8245 0.3488 0.6602; 0.9354 0.3488 0.9225; 0.9045 0.6154 0.1309; 0.8456 0.6164 0.3809; 0.8923 0.6132 0.6286; 0.8658 0.6150 0.8783; 0.8224 0.8458 0.1765; 0.9265 0.8483 0.4288; 0.8185 0.8437 0.6848; 0.9340 0.8670 0.9292"}}, "notes_on_the_results": {"doubts": ["The cell that is listed as the polar phase is strongly distorted, and lies 28% of the way to the tetragonal phase. The other energies count from it.", "In r²SCAN, the polar phase relaxed to a structure nearer to the Pbcn phase. It ended 0.15 Å rms from the pure Pbcn phase, with 0 atoms over 0.7 Å from its sites, and 2% of the way to the monoclinic phase.", "The cell that is listed as the monoclinic phase is strongly distorted, and lies 36% of the way to the tetragonal phase.", "The cell that is listed as tetragonal is so only on average. It has distorted with the cell's own period, and only 52% of the Hf and Zr that could have eight bonds keep them. An undistorted tetragonal phase would lie higher."]}, "run_times": ["one phase's search with PET-MAD, and its r²SCAN+rVV10 relaxations in our DFT code, 15 runs (96 atoms): 225 to 842 s each on 4 vCPUs (AMD EPYC).", "one phase's search with PET-MAD, and its r²SCAN+rVV10 relaxations in our DFT code, 5 runs (96 atoms): 265 to 374 s each on 8 vCPUs (AMD EPYC).", "tighter r²SCAN+rVV10 relaxations of the phases in our DFT code, 13 runs (96 atoms): 92 to 318 s each on 8 vCPUs (AMD EPYC, Intel Xeon).", "r²SCAN+rVV10 single points in our DFT code, with a search for lower electronic states and Bader charges (96 atoms): 903 s on 8 vCPUs (AMD EPYC).", "the phases, bands and saddle relaxed again in r²SCAN, in our DFT code, with steps from PET-MAD (96 atoms): 419 s on 4 vCPUs (AMD EPYC).", "tighter r²SCAN relaxations of the phases in our DFT code (96 atoms): 200 s on 8 vCPUs (AMD EPYC).", "r²SCAN single points in our DFT code, with a search for lower electronic states (96 atoms): 196 s on 8 vCPUs (AMD EPYC).", "the phases, bands and saddle relaxed again in PBEsol, in our DFT code, with steps from PET-MAD (96 atoms): 307 s on 4 vCPUs (AMD EPYC).", "tighter PBEsol relaxations of the phases in our DFT code (96 atoms): 199 s on 8 vCPUs (AMD EPYC).", "PBEsol single points in our DFT code, with a search for lower electronic states (96 atoms): 70 s on 8 vCPUs (AMD EPYC).", "the phases, bands and saddle relaxed again in LDA, in our DFT code, with steps from PET-MAD (96 atoms): 314 s on 4 vCPUs (AMD EPYC).", "tighter LDA relaxations of the phases in our DFT code (96 atoms): 183 s on 8 vCPUs (AMD EPYC).", "LDA single points in our DFT code, with a search for lower electronic states (96 atoms): 73 s on 8 vCPUs (AMD EPYC).", "HSE06 single points in our DFT code, with a search for lower electronic states (96 atoms): 48 s on one H200.", "r²SCAN+rVV10 single points in our DFT code, with a search for lower electronic states (96 atoms): 203 s on 8 vCPUs (AMD EPYC)."]}